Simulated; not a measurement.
{"formula": "Cr5Rh6Sb", "space_group": "C2/m", "property": "magnetic ground state among collinear orders", "method": {"name": "r²SCAN", "program": "dft", "known_error": "On metals of V to Ni other than oxides and halides in our tests, it told rightly whether a magnet has a net moment or is an antiferromagnet in 82 of 96, made strong magnets' net moments 14% too large on average, and gave moments to 13 of 22 that have no magnetic order. Its competing phases and elements may have used any of our builds. Put on one zero, their energies agreed within 0.13 meV per atom in nine of ten, but about one magnetic run in fifty ended in another state."}, "notes": ["The moments are spins alone, and a site's is that within a sphere whose radius is about 0.4 of its atom's shortest bond.", "A label such as Cr1 counts that element's sites, in the structure's order.", "The values with spin–orbit coupling rest on a further run, with no atom moved and the spins started along c. All the others leave it out.", "Plain r²SCAN's moments in the antiferromagnetic metals that we tested were about right where the measured ones are large, but 1 to 2 μB too high where those are about 2 μB or less. Plain r²SCAN also gives moments, small or large, to many metals that have no magnetic order.", "r²SCAN's large moments on Cr made several metals' volumes over 5% too large in our tests."], "caution": "Some of these results are doubtful; see the notes after them.", "structure": {"cell": {"a": 13.335, "b": 5.582, "c": 4.576, "beta": 94.39}, "sites": [["Cr", "2a", 0, 0, 0], ["Cr", "4i", 0.1682, 0, 0.6606], ["Cr", "4i", 0.3274, 0, 0.3488], ["Rh", "4h", 0, 0.2439, 0.5], ["Rh", "8j", 0.168, 0.2472, 0.1599], ["Sb", "2b", 0, 0.5, 0]], "relaxed_in": "r²SCAN", "starting_structure": "a calculated one from the Alexandria database"}, "values": {"magnetic_order": "antiferromagnetic", "kind_of_order_is_decided_in_this_method": true, "net_moment_μB_per_formula_unit": 0.0, "site_moments_μB": {"Cr1": [2.88, -2.88], "Cr3": [2.94, -2.94], "Cr2": [2.97, -2.97], "Sb": [0.07, -0.07]}, "with_spin_orbit": {"sizes_of_spin_moments_μB": {"Cr": 2.94}}, "without_it_on_the_same_k_points": {"sizes_of_spin_moments_μB": {"Cr": 2.94}}, "list_of_orders": [{"order": "the ground state's order (spins opposed in all of the Cr2–Cr3 pairs at 2.65 Å, all at 2.79 Å, all of the Cr1–Cr2 pairs at 2.82 Å and none at 3.62 Å)", "energy_meV_per_magnetic_atom": -313}, {"order": "spins opposed in all of the Cr2–Cr3 pairs at 2.65 Å, all at 2.79 Å, none of the Cr1–Cr2 pairs at 2.82 Å and all at 3.62 Å", "energy_meV_per_magnetic_atom": -218}, {"order": "spins opposed in none of the Cr2–Cr3 pairs at 2.65 Å, all at 2.79 Å, all of the Cr1–Cr2 pairs at 2.82 Å and none at 3.62 Å", "energy_meV_per_magnetic_atom": -207}, {"order": "parallel spins, with some smaller moments reversed", "energy_meV_per_magnetic_atom": 0}]}, "ground_state": {"method": "r²SCAN", "program": "dft", "energy_above_hull_meV_per_atom": 0}, "notes_on_the_results": {"notes": ["By their coarse meshes of k-points, the list's energies can be several meV off.", "The crystal's relaxation began in space group Immm with 12 atoms in the primitive cell, and didn't keep that symmetry.", "Spins are opposed in all of the Cr2–Cr3 pairs at 2.65 Å and in all at 2.79 Å.", "This is the lowest state found from 46 collinear starts. The list's distances and energies, per Cr, are from rougher runs with fewer k-points, on one structure close to the final one. With the two compared states relaxed and with the full k-points, this state lies 212 meV per Cr below parallel spins. In the list, the lowest state with parallel spins has a net 14.2 μB per formula unit, and the compared run has 17.1. The list leaves out further states, from −184 up."]}}